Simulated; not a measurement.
{"formula": "Pd6Au3Te", "space_group": "P2_1/m", "property": "Bader charges", "method": {"name": "r²SCAN, with Bader's analysis of the density", "program": "our DFT code", "known_error": "In our tests on over 100 crystals, our DFT code's and VASP's mean charges of an element differed by 0.01 e in the median, and by about 0.3 e at most, in perchlorates, where our DFT code's match a calculation with all the electrons."}, "notes": ["Sites are numbered by element in the order of the structure's list, and are given only where an element's atoms differ by 0.05 e or more.", "A Bader charge is not an oxidation state: in a salt it's usually smaller, and in an alloy it also counts how the atoms share the space.", "Our own script averages the atoms' charges, and gives any maximum of the density on a bond between two like atoms of a non-metal or metalloid to those atoms.", "Electrons between the atoms, as in an electride, count as an atom's unless the density has a maximum there.", "The values leave out spin–orbit coupling."], "structure": {"cell": {"a": 8.848, "b": 4.081, "c": 9.16, "beta": 93.87}, "sites": [["Pd", "2e", 0.0442, 0.25, 0.4011], ["Pd", "2e", 0.2546, 0.25, 0.0012], ["Pd", "2e", 0.3374, 0.25, 0.3104], ["Pd", "2e", 0.4531, 0.25, 0.5955], ["Pd", "2e", 0.636, 0.25, 0.1915], ["Pd", "2e", 0.864, 0.25, 0.7959], ["Au", "2e", 0.1577, 0.25, 0.6999], ["Au", "2e", 0.7517, 0.25, 0.4975], ["Au", "2e", 0.9455, 0.25, 0.1], ["Te", "2e", 0.5809, 0.25, 0.8609]], "relaxed_in": "r²SCAN", "starting_structure": "a calculated one from the Alexandria database"}, "values": {"mean_charges_e": {"Pd": -0.01, "Au": -0.12, "Te": 0.41}, "charges_of_unlike_sites_e": {"Pd1": 0.06, "Pd2": -0.02, "Pd3": -0.05, "Pd4": -0.02, "Pd5": -0.01, "Pd6": 0.0}, "mean_basin_volumes_Å3": {"Pd": 15.5, "Au": 17.7, "Te": 18.9}}, "ground_state": {"method": "r²SCAN", "program": "our DFT code", "energy_above_hull_meV_per_atom": 3, "magnetic_order": "none"}, "run_times": {"this_property": ["Our DFT code, r²SCAN single point with Bader charges (20 atoms, 256 k-points): 68 s on 16 vCPUs (Intel Xeon)."]}}